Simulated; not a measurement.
{"formula": "Mn3TeS8", "space_group": "R-3m", "property": "orbital make-up of the electronic states", "method": {"name": "r²SCAN+rVV10, with Löwdin's projections of the states", "program": "our DFT code", "known_error": "In our tests on 61 crystals, our DFT code and VASP agreed within 0.05 eV on a centre and 1 point on a share nine times in ten, but another choice of orbitals often changes a share by 10 to 60% of itself, and typically moves a centre by 0.1 eV, or by 0.3 for an early metal's d and 0.7 for a metal's p."}, "notes": ["Our DFT code projects the states on free atoms' orbitals, made orthogonal by Löwdin's method, and our own script averages over energy, so counts and shares are approximate.", "A shell's centre is the mean energy of the middle 80% of its filled states, over all its element's atoms, and its marks are the means around their 10% and 90% points. Its count includes its share of the bonds, so a formally empty shell has one too.", "Energies are from the Fermi level, and states are counted down to −12 eV, or −17 for Te 5s, Te 5p and S 3p. A shell may have gaps between its marks, so its centre is a mean and needn't be a level. Weight in a distant band can pull a mark far out, and the centre too.", "Densities of states are of both spins, and are converged to about 5%, except beside narrow peaks and in dips. Those at the Fermi level are averaged over about 0.1 eV, so beside a steep edge they take in its tail.", "The rest of the states lies in shells that aren't named, such as most elements' outer s, or in no orbital, as between the atoms. Most metals' empty p shells aren't projected on, so their neighbours' counts and shares take in part of that weight.", "These states are calculated without spin–orbit coupling, which would split Te 5p.", "The remaining notes are on the crystal's structure and ground state.", "Without a U, r²SCAN+rVV10 can turn an insulating sulfide or selenide with moments into a metal, as r²SCAN did GaV₄S₈ in our tests, though most such metals had no gap in HSE06 either.", "r²SCAN+rVV10 can give a metal moments that are too large, or that the real one lacks, and can choose the wrong order."], "values": {"filled_shells": {"Mn 3d": {"electrons_per_atom": 5.3, "centre_eV": -3.94, "lower_mark_eV": -5.4, "upper_mark_eV": -2.3}, "Te 5s": {"electrons_per_atom": 1.9, "centre_eV": -12.28, "lower_mark_eV": -16.1, "upper_mark_eV": -2.5}, "Te 5p": {"electrons_per_atom": 3.0, "centre_eV": null, "lower_mark_eV": null, "upper_mark_eV": -3.3}, "S 3p": {"electrons_per_atom": 4.5, "centre_eV": -3.57, "lower_mark_eV": -6.1, "upper_mark_eV": -1.4}}, "states_at_the_fermi_level_per_eV_per_atom": 0.23, "mean_states_per_eV_per_atom_in_ranges_from_the_fermi_level": {"−1.5 to 0 eV": 0.27, "−0.3 to 0 eV": 0.2, "0 to 0.3 eV": 0.23, "0 to 1.5 eV": 0.75}, "shares_at_the_fermi_level_percent": {"S 3p": 62, "Mn 3d": 27, "Te 5s": 5, "Te 5p": 1, "the rest": 5}, "states_at_the_fermi_level_per_eV_per_atom_of_its_element": {"Mn 3d": 0.25, "Te 5s": 0.13, "Te 5p": 0.025, "S 3p": 0.21}}, "structure": {"cell": {"a": 6.928, "c": 17.266}, "sites": [["Mn", "9d", 0.5, 0, 0.5], ["Te", "3b", 0, 0, 0.5], ["S", "6c", 0, 0, 0.2423], ["S", "18h", 0.1536, 0.8464, 0.0872]], "relaxed_in": "r²SCAN+rVV10", "starting_structure": "a calculated one from the Alexandria database"}, "ground_state": {"method": "r²SCAN+rVV10", "program": "our DFT code", "energy_above_hull_meV_per_atom": 59, "magnetic_order": "ferromagnetic"}, "notes_on_the_results": {"notes": ["Part of Te 5p lies far down, among the s bands, which pull its lower mark down to −14.0 eV, and can pull its centre too, which comes out at −7.06 eV, so neither is given as a value.", "Within 1.5 eV of the Fermi level the density of states, per eV and atom and averaged over about 0.1 eV, is highest (1.37) at +0.95 eV. It stays above half of that from +0.53 to +1.13 eV. Within 1.5 eV of the Fermi level it is lowest (0.095) at −0.35 eV.", "The remaining notes are on the crystal's structure and ground state.", "The crystal's relaxation began in space group C2/m with 12 atoms in the primitive cell, and ended within 0.03 Å of the higher symmetry of space group R-3m."]}, "run_times": {"this_property": ["Our DFT code, r²SCAN+rVV10 single point with density of states (12 atoms, 7×7×7 k-mesh, 13×13×13 k-mesh for the density of states, spin-polarised): 2.0 min on 16 vCPUs (AMD EPYC)."]}}